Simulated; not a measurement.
{"formula": "Hf4GeP", "space_group": "P4/mcc", "property": "plasma frequency and Fermi velocity", "method": {"name": "r²SCAN", "program": "The DFT code and BoltzTraP2 26.3.1", "known_error": "In our tests on 28 metals, its plasma frequencies missed the measured ones by 13% in the median and were mostly too high, most of all in the magnets Fe and FeSn, at 1.7 and 2.6 times the measured."}, "notes": ["BoltzTraP2 interpolated the bands from 236 irreducible k-points. The sums over the Fermi surface are at 300 K, without spin–orbit coupling. The plasma frequency is Drude's, unscreened. All electrons are taken to have one mean free path λ, which isn't calculated. Correlations that make electrons heavier are left out."], "values": {"plasma_frequency_eV": 3.75, "rms_fermi_velocity_1e5_m_per_s": 5.57, "resistivity_times_mean_free_path_1e-16_ohm_m2": 21.1, "lowest_plasma_frequency_eV": 2.21, "highest_plasma_frequency_eV": 5.69, "resistivity_times_mean_free_path_along_best_axis_1e-16_ohm_m2": 9.93, "resistivity_times_mean_free_path_along_worst_axis_1e-16_ohm_m2": 48.4}, "structure": {"cell": {"a": 6.46, "c": 5.291}, "sites": [["Hf", "8m", 0.1637, 0.3473, 0], ["Ge", "2a", 0, 0, 0.25], ["P", "2c", 0.5, 0.5, 0.25]], "relaxed_in": "r²SCAN", "starting_structure": "a calculated one from the Alexandria database"}, "ground_state": {"method": "r²SCAN", "program": "dft", "energy_above_hull_meV_per_atom": 15, "magnetic_order": "none"}, "notes_on_the_results": {"notes": ["The plasma frequency is 2.21 eV in the ab plane and 5.69 along c, with a root mean square of 3.75. On their own k-mesh, these sums have 0.32 states per eV and atom at the Fermi level.", "The resistivity times λ is 48.4 × 10⁻¹⁶ Ω m² in the ab plane and 9.93 along c, with a harmonic mean of 21.1."]}, "run_times": {"this_property": ["r²SCAN single point with band energies (12 atoms, 180 k-points, bands at 42 k-points): 26 s on 4 vCPUs (AMD EPYC).", "r²SCAN single point with band energies, 4 runs (12 atoms, 180 k-points): from 13 s (bands at 105 k-points) to 30 s (bands at 320 k-points) on 16 vCPUs (AMD EPYC), summing to 92 s.", "BoltzTraP2, band interpolation and Boltzmann transport, 3 runs (12 atoms): from 4 s (8 bands, 42 irreducible k-points) to 4 s (8 bands, 236 irreducible k-points) on 4 vCPUs (Intel Xeon), summing to 12 s.", "Together these used 27 vCPU-minutes."]}}